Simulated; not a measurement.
{"formula": "Ca2Zn3GaAl4", "space_group": "P-4m2", "property": "orbital make-up of the electronic states", "method": {"name": "r²SCAN, with Löwdin's projections of the states", "program": "our DFT code", "known_error": "In our tests on 61 crystals, our DFT code and VASP agreed within 0.05 eV on a centre and 1 point on a share nine times in ten, but another choice of orbitals often changes a share by 10 to 60% of itself, and typically moves a centre by 0.1 eV, or by 0.3 for an early metal's d and 0.7 for a metal's p."}, "notes": ["Our DFT code projects the states on free atoms' orbitals, made orthogonal by Löwdin's method, and our own script averages over energy, so counts and shares are approximate.", "A shell's centre is the mean energy of the middle 80% of its filled states, over all its element's atoms, and its marks are the means around their 10% and 90% points. Its count includes its share of the bonds, so a formally empty shell has one too.", "In our tests against measurement (in arXiv:1505.05245 and arXiv:2007.11150), r²SCAN put the d states of Zn and Cd 1.6 to 3.2 eV too high.", "Energies are from the Fermi level, and states are counted down to −17 eV. A shell may have gaps between its marks, so its centre is a mean and needn't be a level. Weight in a distant band can pull a mark far out, and the centre too.", "Densities of states are of both spins, and are converged to about 5%, except beside narrow peaks and in dips. Those at the Fermi level are averaged over about 0.1 eV, so beside a steep edge they take in its tail.", "The rest of the states lies in shells that aren't named, such as most elements' outer s, or in no orbital, as between the atoms. Most metals' empty p shells aren't projected on, so their neighbours' counts and shares take in part of that weight.", "The empty d shell of Ca is projected on for the shares, and not for the counts.", "The d shell of Ca is wide enough to take in part of the neighbours' states, so its weight at the Fermi level can be too high."], "structure": {"cell": {"a": 4.153, "c": 11.208}, "sites": [["Ca", "2g", 0, 0.5, 0.2522], ["Zn", "1a", 0, 0, 0], ["Zn", "2g", 0, 0.5, 0.6391], ["Ga", "1b", 0.5, 0.5, 0], ["Al", "1c", 0.5, 0.5, 0.5], ["Al", "1d", 0, 0, 0.5], ["Al", "2g", 0, 0.5, 0.8611]], "relaxed_in": "r²SCAN", "starting_structure": "a calculated one from the Alexandria database"}, "values": {"filled_shells": {"Zn 3d": {"electrons_per_atom": 9.9, "centre_eV": -7.6, "lower_mark_eV": -7.8, "upper_mark_eV": -7.4}, "Ga 4s": {"electrons_per_atom": 1.1, "centre_eV": -6.84, "lower_mark_eV": -9.5, "upper_mark_eV": -2.6}, "Ga 4p": {"electrons_per_atom": 2.7, "centre_eV": -3.36, "lower_mark_eV": -7.2, "upper_mark_eV": -0.8}, "Al 3p": {"electrons_per_atom": 2.9, "centre_eV": -2.79, "lower_mark_eV": -7.2, "upper_mark_eV": -0.5}}, "states_at_the_fermi_level_per_eV_per_atom": 0.31, "mean_states_per_eV_per_atom_in_ranges_from_the_fermi_level": {"−1.5 to 0 eV": 0.42, "−0.3 to 0 eV": 0.34, "0 to 0.3 eV": 0.23, "0 to 1.5 eV": 0.23}, "shares_at_the_fermi_level_percent": {"Al 3p": 51, "Ca 3d": 21, "Ga 4p": 7, "Ga 4s": 1, "Zn 3d": 1, "the rest": 19}, "states_at_the_fermi_level_per_eV_per_atom_of_its_element": {"Ca 3d": 0.32, "Zn 3d": 0.012, "Ga 4s": 0.041, "Ga 4p": 0.22, "Al 3p": 0.4}}, "ground_state": {"method": "r²SCAN", "program": "our DFT code", "energy_above_hull_meV_per_atom": 49, "magnetic_order": "none"}, "notes_on_the_results": {"notes": ["Within 1.5 eV of the Fermi level the density of states, per eV and atom and averaged over about 0.1 eV, is highest (0.51) at −1.15 eV. Within 1.5 eV of the Fermi level it is lowest (0.15) at +0.70 eV."]}, "run_times": {"this_property": ["Our DFT code, r²SCAN single point with density of states, 2 runs (10 atoms, 324 k-points, 1,536-point k-mesh for the density of states): 22 to 46 s each on 16 vCPUs.", "Of these, the runs added for the analysis of the shells (methods run: r²SCAN) used 5.9 vCPU-minutes.", "Of these, the runs added for the analysis of the Fermi level (methods run: r²SCAN) used 12 vCPU-minutes.", "A calculation may also rest on runs that weren't added for it."]}}